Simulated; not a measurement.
{"formula": "MgAlO(PO4)", "space_group": "P2_1/c", "property": "effective masses", "method": {"name": "r²SCAN without spin–orbit coupling or phonons, as the bare bands' conductivity masses, averaged over each edge's carriers at 300 K", "program": "The DFT code and BoltzTraP2 26.3.1", "known_error": "We have no test on bands as narrow as its holes', whose masses depend strongly on the functional, and whose real carriers often hop as small polarons, while in our tests the electrons' masses of 12 semiconductors were 8% off HSE06's."}, "notes": ["A carrier's mass is the harmonic mean over directions.", "The distance to the next band is the least at one k-point, among the states within 0.1 eV of the edge.", "Coordinates of k are in the reciprocal axes of the conventional cell.", "The remaining notes are on the crystal's structure and ground state.", "The gap in r²SCAN is typically 20 to 30% too narrow, by our tests."], "structure": {"cell": {"a": 7.111, "b": 10.342, "c": 5.454, "beta": 98.51}, "sites": [["Mg", "4e", 0.0154, 0.1421, 0.1162], ["Al", "4e", 0.36, 0.1747, 0.5573], ["P", "4e", 0.2188, 0.5983, 0.9327], ["O", "4e", 0.0857, 0.6846, 0.0599], ["O", "4e", 0.1107, 0.5457, 0.688], ["O", "4e", 0.2688, 0.2191, 0.2554], ["O", "4e", 0.2853, 0.015, 0.6069], ["O", "4e", 0.3914, 0.6768, 0.8819]], "relaxed_in": "r²SCAN", "starting_structure": "a calculated one from the Materials Project"}, "values": {"electron_mass_mₑ": 0.5, "electron_masses_by_direction_mₑ": {"at 19° from the normal to the bc plane": 0.51, "across that direction": 0.5}, "electron_density_of_states_mass_mₑ": 0.5, "effective_density_of_conduction_states_at_300_K_per_cm3": 8.7e+18, "conduction_bottom_at": "Γ", "distance_to_the_next_conduction_band_eV": 1.59, "hole_mass_mₑ": 6.3, "hole_masses_by_direction_mₑ": {"at 11° from c": 3.3, "at 11° from the normal to the bc plane": 7.9, "along b": 23}, "hole_density_of_states_mass_mₑ": 7.4, "effective_density_of_valence_states_at_300_K_per_cm3": 5.1e+20, "valence_top_at": "zone-boundary point k = (0.5, 0, 0)", "distance_to_the_next_valence_band_eV": 0.0}, "ground_state": {"method": "r²SCAN", "program": "dft", "energy_above_hull_meV_per_atom": 0, "magnetic_order": "none"}, "run_times": {"this_property": ["r²SCAN single point with band energies, 6 runs (32 atoms, 36 k-points): from 5 s (bands at 5 k-points) to 36 s (bands at 275 k-points) on 16 vCPUs (AMD EPYC), summing to 2.4 min.", "BoltzTraP2, band interpolation and Boltzmann transport (32 atoms, 9 bands, 481 irreducible k-points): 13 s on 4 vCPUs (AMD EPYC).", "Together these used 39 vCPU-minutes."]}}